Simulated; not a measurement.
{"formula": "Cr2Mn3Al", "space_group": "P4/mmm", "property": "magnetic ground state among collinear orders", "method": {"name": "r²SCAN", "program": "dft", "known_error": "On metals of V to Ni other than oxides and halides in our tests, it told rightly whether a magnet has a net moment or is an antiferromagnet in 82 of 96, made strong magnets' net moments 14% too large on average, and gave moments to 13 of 22 that have no magnetic order. Its competing phases and elements may have used any of our builds. Put on one zero, their energies agreed within 0.13 meV per atom in nine of ten, but about one magnetic run in fifty ended in another state."}, "notes": ["The moments are spins alone, and a site's is that within a sphere whose radius is about 0.4 of its atom's shortest bond.", "A label such as Mn1 counts that element's sites, in the structure's order.", "Moments that are too large can reverse the polarisation's sign, as they do in iron.", "r²SCAN puts the magnetic metals Cr, Fe and Co too low in energy beside many of their compounds, so one that has been made can seem unstable, most of all where that element is among its competing phases.", "In our tests r²SCAN made most magnetic metals' net moments too large, a few by over half. A weak moment can be several times too large, and even a large one may not be real.", "r²SCAN's large moments on Cr or Mn made several metals' volumes over 5% too large in our tests."], "caution": "Some of these results are doubtful; see the notes after them.", "structure": {"cell": {"a": 3.083, "c": 8.984}, "sites": [["Cr", "2g", 0, 0, 0.1684], ["Mn", "1c", 0.5, 0.5, 0], ["Mn", "2h", 0.5, 0.5, 0.3278], ["Al", "1b", 0, 0, 0.5]], "relaxed_in": "r²SCAN", "starting_structure": "a calculated one from the Alexandria database"}, "values": {"magnetic_order": "ferrimagnetic", "kind_of_order_is_decided_in_this_method": true, "net_moment_μB_per_formula_unit": 4.86, "magnetisation_T": 0.66, "site_moments_μB": {"Cr": -2.91, "Mn1": 3.75, "Mn2": 3.6, "Al": -0.09}, "spin_polarisation_at_fermi_level_percent": -24, "list_of_orders": [{"order": "the ground state's order (spins opposed in all of the Cr–Mn2 pairs at 2.61 Å, all of the Cr–Mn1 pairs at 2.65 Å, none of the Mn1–Mn2 pairs at 2.95 Å and none of the Mn2–Mn2 pairs at 3.10 Å)", "energy_meV_per_magnetic_atom": 0}, {"order": "spins opposed in all of the Cr–Mn2 pairs at 2.61 Å, all of the Cr–Mn1 pairs at 2.65 Å, none of the Mn1–Mn2 pairs at 2.95 Å and all of the Mn2–Mn2 pairs at 3.10 Å", "energy_meV_per_magnetic_atom": 56}, {"order": "spins opposed in all of the Cr–Mn2 pairs at 2.61 Å, half of the Cr–Mn1 pairs at 2.65 Å, half of the Mn1–Mn2 pairs at 2.95 Å and all of the Mn2–Mn2 pairs at 3.10 Å", "energy_meV_per_magnetic_atom": 172}]}, "ground_state": {"method": "r²SCAN", "program": "dft", "energy_above_hull_meV_per_atom": 44}, "notes_on_the_results": {"notes": ["By their coarse meshes of k-points, the list's energies can be several meV off.", "The polarisation is averaged over about 0.1 eV, and is negative since it favours the minority spin.", "In a separate calculation of its elastic constants at 0 K, a strain lowered the structure's energy, so it came out mechanically unstable. These values are for it undistorted.", "Spins are opposed in all of the Cr–Mn2 pairs at 2.61 Å and in all of the Cr–Mn1 pairs at 2.65 Å.", "This is the lowest state found from 35 collinear starts. The list's distances and energies, per Cr or Mn atom, are from rougher runs with fewer k-points, on the structure relaxed from parallel spins. Some spins of a parallel start turned over by themselves, so there is no relaxed parallel state to compare with. The list leaves out further states, from +195 up."]}}